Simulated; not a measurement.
{"formula": "TiS3", "space_group": "Cmcm", "property": "Bader charges", "method": {"name": "r²SCAN+rVV10, with Bader's analysis of the density", "program": "our DFT code", "known_error": "In our tests on over 100 crystals, our DFT code's and VASP's mean charges of an element differed by 0.01 e in the median, and by about 0.3 e at most, in perchlorates, where our DFT code's match a calculation with all the electrons."}, "notes": ["Sites are numbered by element in the order of the structure's list, and are given only where an element's atoms differ by 0.05 e or more.", "A Bader charge is not an oxidation state: in a salt it's usually smaller, and in an alloy it also counts how the atoms share the space.", "Our own script averages the atoms' charges, and gives any maximum of the density on a bond between two like atoms of a non-metal or metalloid to those atoms."], "caution": "The crystal's structure or ground state is in some doubt; see the notes after the results.", "structure": {"cell": {"a": 4.993, "b": 17.749, "c": 3.404}, "sites": [["Ti", "4c", 0, 0.175, 0.25], ["S", "4c", 0, 0.7253, 0.25], ["S", "8g", 0.204, 0.9095, 0.25]], "relaxed_in": "r²SCAN+rVV10", "starting_structure": "a calculated one from the Alexandria database"}, "values": {"mean_charges_e": {"Ti": 1.79, "S": -0.6}, "charges_of_unlike_sites_e": {"S1": -0.96, "S2": -0.41}, "mean_basin_volumes_Å3": {"Ti": 8.8, "S": 22.2}}, "ground_state": {"method": "r²SCAN+rVV10", "program": "our DFT code", "energy_above_hull_meV_per_atom": 5, "magnetic_order": "none"}, "notes_on_the_results": {"notes": ["The remaining notes are on the crystal's structure and ground state.", "The crystal lies 5 meV per atom above another structure of this formula, a measured one (COD 1520546) in space group P2_1/m.", "In r²SCAN+rVV10, a gap as narrow as this crystal's is often half the real one, or less."]}, "run_times": {"this_property": ["Our DFT code, r²SCAN+rVV10 single point with Bader charges (8 atoms, 288 k-points): 17 s on 4 vCPUs (AMD EPYC)."]}}